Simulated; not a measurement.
{"series": "Steps on WSi₂(110)", "what_changes": "the step's direction", "about": "These values are gathered from the members' own records, and the series may have further members that aren't given here. A pair of members is compared in the methods that have both. The methods disagree on it if two put it in opposite orders, each by more than any stated margin, and it's otherwise too close to tell if one is within that margin. Signs are counted likewise. A percentage is null where the mean size is within the margin. Agreement between methods doesn't show that they're right.", "quantities": [{"quantity": "the step's energy with the widest terraces calculated, in meV/Å", "methods_and_checks": ["Single points in VASP on PBEsol's structures, each stretched to the method's own bulk lattice, at 0 K and with no reconstruction. The slabs are about 18 Å thick, with 0.3 eV of smearing. The method missed our check against eight measured ratios of step energies, with a median error of 14% in r²SCAN+rVV10."], "members": [{"member": "the step along [001]", "note": "Of the (1 1 -1) face: A numerical check moves PBEsol's -129 meV by 30 meV, so the values may be off by about as much. The energy is negative in r²SCAN+rVV10, PBEsol, RPBE and LDA, by which the unreconstructed terrace may be unstable against forming steps. Of the (3 3 -2) face: A numerical check moves PBEsol's -109 meV by 28 meV, so the values may be off by about as much. The thinner slab moves PBEsol's dipole of -0.029 debye by 0.009, so the dipoles are only rough. The energy is negative in r²SCAN+rVV10, PBEsol, RPBE and LDA, by which the unreconstructed terrace may be unstable against forming steps. Of the (2 2 -1) face: A numerical check moves PBEsol's -92 meV by 27 meV, so the values may be off by about as much. The thinner slab moves PBEsol's dipole of -0.036 debye by 0.012, so the dipoles are only rough. The energy is negative in PBEsol, RPBE and LDA, by which the unreconstructed terrace may be unstable against forming steps. Of the (5 4 -3) face: The thinner slab moves PBEsol's dipole of 0.021 debye by 0.025, so the dipoles are only rough. The steps around some island would cost no energy in PBEsol, RPBE and LDA, so no shape is given there. The lowest step's energy is under 20 meV/Å, so a numerical error of a few meV/Å would change the ratios and the shape greatly.", "r²SCAN+rVV10": 139.8, "PBEsol": 141.9, "RPBE": 107.4, "LDA": 146.4}, {"member": "the step along [1-10]", "note": "Of the (1 1 -1) face: A numerical check moves PBEsol's -129 meV by 30 meV, so the values may be off by about as much. The energy is negative in r²SCAN+rVV10, PBEsol, RPBE and LDA, by which the unreconstructed terrace may be unstable against forming steps. Of the (3 3 -2) face: A numerical check moves PBEsol's -109 meV by 28 meV, so the values may be off by about as much. The thinner slab moves PBEsol's dipole of -0.029 debye by 0.009, so the dipoles are only rough. The energy is negative in r²SCAN+rVV10, PBEsol, RPBE and LDA, by which the unreconstructed terrace may be unstable against forming steps. Of the (2 2 -1) face: A numerical check moves PBEsol's -92 meV by 27 meV, so the values may be off by about as much. The thinner slab moves PBEsol's dipole of -0.036 debye by 0.012, so the dipoles are only rough. The energy is negative in PBEsol, RPBE and LDA, by which the unreconstructed terrace may be unstable against forming steps. Of the (5 4 -3) face: The thinner slab moves PBEsol's dipole of 0.021 debye by 0.025, so the dipoles are only rough. The steps around some island would cost no energy in PBEsol, RPBE and LDA, so no shape is given there. The lowest step's energy is under 20 meV/Å, so a numerical error of a few meV/Å would change the ratios and the shape greatly.", "r²SCAN+rVV10": 0.4, "PBEsol": -20.3, "RPBE": -19.1, "LDA": -16.7}, {"member": "the step along [1-11]", "note": "Of the (1 1 -1) face: A numerical check moves PBEsol's -129 meV by 30 meV, so the values may be off by about as much. The energy is negative in r²SCAN+rVV10, PBEsol, RPBE and LDA, by which the unreconstructed terrace may be unstable against forming steps. Of the (3 3 -2) face: A numerical check moves PBEsol's -109 meV by 28 meV, so the values may be off by about as much. The thinner slab moves PBEsol's dipole of -0.029 debye by 0.009, so the dipoles are only rough. The energy is negative in r²SCAN+rVV10, PBEsol, RPBE and LDA, by which the unreconstructed terrace may be unstable against forming steps. Of the (2 2 -1) face: A numerical check moves PBEsol's -92 meV by 27 meV, so the values may be off by about as much. The thinner slab moves PBEsol's dipole of -0.036 debye by 0.012, so the dipoles are only rough. The energy is negative in PBEsol, RPBE and LDA, by which the unreconstructed terrace may be unstable against forming steps. Of the (5 4 -3) face: The thinner slab moves PBEsol's dipole of 0.021 debye by 0.025, so the dipoles are only rough. The steps around some island would cost no energy in PBEsol, RPBE and LDA, so no shape is given there. The lowest step's energy is under 20 meV/Å, so a numerical error of a few meV/Å would change the ratios and the shape greatly.", "r²SCAN+rVV10": 89.1, "PBEsol": 100.5, "RPBE": 63.0, "LDA": 104.4}, {"member": "the step along [3-31]", "note": "Of the (1 1 -1) face: A numerical check moves PBEsol's -129 meV by 30 meV, so the values may be off by about as much. The energy is negative in r²SCAN+rVV10, PBEsol, RPBE and LDA, by which the unreconstructed terrace may be unstable against forming steps. Of the (3 3 -2) face: A numerical check moves PBEsol's -109 meV by 28 meV, so the values may be off by about as much. The thinner slab moves PBEsol's dipole of -0.029 debye by 0.009, so the dipoles are only rough. The energy is negative in r²SCAN+rVV10, PBEsol, RPBE and LDA, by which the unreconstructed terrace may be unstable against forming steps. Of the (2 2 -1) face: A numerical check moves PBEsol's -92 meV by 27 meV, so the values may be off by about as much. The thinner slab moves PBEsol's dipole of -0.036 debye by 0.012, so the dipoles are only rough. The energy is negative in PBEsol, RPBE and LDA, by which the unreconstructed terrace may be unstable against forming steps. Of the (5 4 -3) face: The thinner slab moves PBEsol's dipole of 0.021 debye by 0.025, so the dipoles are only rough. The steps around some island would cost no energy in PBEsol, RPBE and LDA, so no shape is given there. The lowest step's energy is under 20 meV/Å, so a numerical error of a few meV/Å would change the ratios and the shape greatly.", "r²SCAN+rVV10": 134.6, "PBEsol": 137.8, "RPBE": 100.7, "LDA": 142.0}], "agreement": {"margin": 3.0, "all methods": {"on_each_member's_sign": {"agree": 3, "disagree": 0, "too_close_to_tell": 1}, "on_each_pair's_order": {"agree": 6, "disagree": 0}}, "PBEsol against r²SCAN+rVV10": {"on_each_member's_sign": {"agree": 3, "disagree": 0, "too_close_to_tell": 1}, "on_each_pair's_order": {"agree": 6, "disagree": 0}, "mean_difference": -1.0, "mean_absolute_difference_as_percent_of_the_mean_size": 10.3, "mean_absolute_difference_in_changes_between_members_as_percent_of_their_mean_size": 21.0}, "RPBE against r²SCAN+rVV10": {"on_each_member's_sign": {"agree": 3, "disagree": 0, "too_close_to_tell": 1}, "on_each_pair's_order": {"agree": 6, "disagree": 0}, "mean_difference": -28.0, "mean_absolute_difference_as_percent_of_the_mean_size": 30.8, "mean_absolute_difference_in_changes_between_members_as_percent_of_their_mean_size": 10.7}, "LDA against r²SCAN+rVV10": {"on_each_member's_sign": {"agree": 3, "disagree": 0, "too_close_to_tell": 1}, "on_each_pair's_order": {"agree": 6, "disagree": 0}, "mean_difference": 3.05, "mean_absolute_difference_as_percent_of_the_mean_size": 12.8, "mean_absolute_difference_in_changes_between_members_as_percent_of_their_mean_size": 21.1}}}]}